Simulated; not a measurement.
{"material": "amorphous SiO₂/largely crystalline HfO₂ with an oxide layer of Bi", "family": "dipole layers between amorphous silica and largely crystalline hafnia", "design": {"dopant": "Bi", "codopant": null, "share": 50}, "added_cations_1e14_per_cm2": {"Bi": 7.26}, "method": "Learned potentials made this structure. NEP89 quenched the two films, and PET-MAD relaxed them, and then, with every mass set to 25 u, melted the middle of the stack at 5000 K, held it at 3200 K for 4.5 ps, cooled it to 1400 K in 9 ps and then to 100 K, and relaxed it. r²SCAN at 500 eV (PAW, Γ point, dipole correction) then relaxed it for up to 12 steps, towards 0.12 eV/Å. Atoms tagged 0 stayed where the potentials put them, and those tagged 2 moved as one body. The undoped stacks' and crystalline oxides' values were calculated beforehand in the DFT code, with the same PAW files. A threshold shift is the vacuum step of a blank, which is the same stack with a layer of HfO₂, less this stack's.", "check_against_measurements": "This method missed its check: for six elements, differences between mean shifts were 0.32 V off, where 0.25 was allowed and predicting no change gives 0.44. That supports a large change's direction, and not its size. The other quantities are unchecked. No measured shift was compared for Bi.", "limits": "There is no silicon channel, gate metal or fixed charge, and the layer was put at the interface by hand. The potentials have no explicit long-range electrostatics. PET-MAD's energies favour large dipoles more than r²SCAN's do, so it probably exaggerates differences between layers. The slab's free faces can set its gap. The melt's height is fixed by an assumed volume for each oxide, which the added thickness mostly repeats.", "note": "This is one small glass. Its step scatters from glass to glass by 0.6 to 1.2 V, depending on the layer, so only the mean of many is a prediction. A state's shares are as the DFT code divides it among the atoms, and another division would give other shares.", "zero_of_the_shifts": "The blank only adds HfO₂ to HfO₂, which should shift nothing, yet its vacuum step lies 0.26 ± 0.05 V from that of the stack with no layer, for an unknown cause. So the zero of these shifts is unsure by about that much, and those from the blank were mostly more negative than the measured ones.", "threshold_shift_of_all_cells_V": {"mean": -0.673, "standard_error": 0.064, "cells": 128, "mean_from_the_stack_with_no_layer": -0.408}, "r2SCAN": {"vacuum_step_hafnia_less_silica_eV": -0.622, "slab_gap_eV": 3.314, "highest_filled_state_shares": {"O": 0.8, "Si": 0.0, "Hf": 0.02, "Bi": 0.17}, "lowest_empty_state_shares": {"O": 0.44, "Si": 0.01, "Hf": 0.03, "Bi": 0.52}, "threshold_shift_V": -1.232, "largest_force_left_eV_per_angstrom": 0.587, "dopants": {"Bi": {"effective_coordination_number": 4.01, "oxygen_bond_angstrom": 2.211, "share_of_its_oxygens_on_Si": 0.46, "share_of_its_oxygens_on_Hf": 0.5}}, "Si_O_Si_bridges": 42, "oxygens_on_one_Si": 12, "O_O_bonds": 0}, "structure_from_the_learned_potentials": {"cell_angstrom": [10.5, 10.5, 30.0], "elements": "O O O O O O O O O O Si O O Si O Si O Si Si Si O O Si O Si Si O O O O O O O O O Si Si Si Si O O O O Si Si Si Si O O O O O O Si O Si Si Si O Si Si O O O Si O O O O O O O Hf O O Hf O O O Hf Hf O Hf O Hf Hf Hf Hf O Hf O O Hf O O O Hf Hf Hf O O O O O O O O O O O O Hf Hf O Hf Hf O O O Hf O O Hf O O O O O Hf O O O O O O Hf O O Hf O O O O Hf O Bi Bi O Bi Bi O O O O O Bi O O O O Bi O Bi Bi", "tags": "00000010100110011001011100111000000101111111001101010010101110101011111111121122221111221121212211222221111222121122121111112121212212212211222211111111111111111111", "positions_angstrom": [[5.554, 1.892, 6.404], [6.562, 4.452, 5.895], [10.26, 9.547, 7.841], [0.335, 1.472, 8.96], [4.855, 10.169, 7.768], [3.696, 0.195, 5.427], [6.417, 4.251, 12.654], [0.95, 10.071, 5.514], [7.847, 2.927, 17.329], [6.982, 8.707, 7.869], [5.445, 3.518, 6.698], [8.045, 2.998, 14.657], [2.173, 9.667, 12.684], [2.313, 3.588, 6.331], [0.058, 5.784, 8.106], [3.522, 7.297, 9.835], [3.66, 8.313, 11.098], [0.138, 5.9, 6.492], [1.889, 1.726, 8.563], [2.675, 4.785, 14.342], [4.656, 7.613, 8.673], [2.004, 7.287, 9.205], [8.821, 2.854, 16.097], [7.786, 3.9, 10.225], [2.177, 0.62, 5.887], [10.296, 10.442, 9.17], [4.495, 1.291, 11.735], [1.733, 1.523, 11.904], [7.037, 0.354, 11.909], [8.821, 9.131, 5.81], [3.919, 3.954, 6.24], [5.776, 3.847, 8.288], [0.394, 7.495, 6.142], [2.238, 0.575, 7.496], [6.264, 9.827, 5.628], [3.536, 8.803, 12.645], [7.304, 8.705, 6.256], [3.135, 1.922, 11.196], [0.714, 6.306, 9.507], [2.476, 5.268, 12.803], [8.724, 10.486, 9.747], [6.291, 5.715, 10.256], [9.909, 7.4, 13.169], [2.653, 4.924, 11.248], [7.601, 5.665, 6.338], [6.919, 4.729, 9.092], [7.574, 9.846, 10.705], [3.306, 7.771, 13.858], [7.612, 5.646, 7.96], [3.716, 5.846, 10.482], [9.173, 5.46, 5.891], [8.196, 8.554, 11.454], [2.057, 3.175, 7.879], [10.387, 9.056, 6.298], [0.686, 9.943, 10.465], [5.102, 0.3, 6.284], [7.14, 4.914, 11.414], [5.566, 8.991, 8.634], [1.243, 5.067, 10.438], [1.034, 0.049, 11.956], [5.562, 0.566, 12.677], [7.103, 7.134, 5.801], [10.251, 4.019, 18.85], [1.957, 2.213, 5.465], [9.196, 7.306, 11.728], [1.336, 4.87, 5.981], [6.119, 9.5, 10.059], [0.192, 9.234, 17.472], [3.321, 3.488, 11.207], [10.108, 7.1, 10.397], [2.994, 1.45, 9.675], [4.906, 9.613, 13.017], [1.53, 8.196, 18.817], [6.319, 3.958, 19.608], [9.552, 1.388, 15.927], [1.369, 7.219, 23.04], [6.336, 9.314, 18.763], [8.788, 9.343, 15.379], [8.368, 5.854, 24.516], [10.119, 4.554, 24.145], [4.871, 1.97, 23.043], [4.871, 5.851, 24.512], [10.012, 5.681, 20.316], [8.565, 9.747, 20.037], [1.527, 3.073, 19.386], [6.886, 5.771, 20.332], [6.617, 9.803, 24.142], [6.621, 4.558, 24.143], [1.374, 7.098, 20.833], [6.675, 0.073, 20.378], [6.617, 8.33, 22.75], [1.285, 4.556, 20.73], [1.368, 1.968, 23.044], [8.49, 4.404, 20.832], [1.367, 8.659, 24.565], [8.367, 0.601, 24.52], [4.821, 8.188, 19.322], [10.085, 0.375, 20.528], [10.117, 9.805, 24.143], [3.12, 3.08, 22.759], [10.119, 3.08, 22.757], [8.366, 8.66, 24.562], [4.872, 3.411, 24.57], [3.265, 9.392, 18.729], [7.276, 5.687, 15.494], [4.909, 6.739, 20.896], [6.689, 1.485, 19.01], [4.865, 0.601, 24.515], [10.119, 8.33, 22.753], [3.119, 8.332, 22.753], [1.22, 9.706, 20.202], [8.368, 7.218, 23.038], [2.973, 5.729, 20.512], [1.96, 7.359, 16.641], [4.868, 7.219, 23.038], [3.12, 4.554, 24.145], [1.389, 1.698, 20.907], [1.369, 5.85, 24.513], [3.462, 4.013, 19.597], [4.939, 2.654, 18.999], [8.425, 6.994, 20.927], [1.89, 3.67, 17.354], [0.662, 5.29, 17.013], [3.047, 3.205, 14.471], [8.37, 3.411, 24.57], [0.324, 6.557, 18.574], [10.116, 5.802, 22.558], [3.973, 5.456, 15.117], [8.369, 1.968, 23.045], [4.755, 1.623, 20.812], [1.368, 3.408, 24.573], [3.111, 0.553, 22.559], [9.842, 6.717, 15.976], [3.119, 5.803, 22.559], [10.114, 0.552, 22.56], [3.108, 0.256, 20.38], [4.868, 8.659, 24.566], [6.616, 0.553, 22.559], [8.284, 3.043, 19.337], [3.159, 6.882, 18.893], [1.366, 0.6, 24.517], [6.62, 5.803, 22.555], [6.621, 3.081, 22.756], [3.117, 9.806, 24.143], [9.965, 1.465, 18.833], [7.64, 6.955, 17.247], [3.902, 7.389, 15.816], [5.892, 1.386, 14.01], [0.316, 8.474, 15.28], [8.859, 10.372, 17.563], [5.955, 6.619, 18.568], [8.286, 5.943, 11.952], [2.995, 1.586, 18.826], [8.387, 1.69, 20.946], [4.811, 9.565, 20.821], [9.129, 5.455, 14.342], [9.832, 4.099, 16.094], [4.706, 2.695, 16.958], [10.259, 0.078, 12.917], [1.344, 5.266, 15.072], [5.927, 3.576, 14.655], [8.314, 5.63, 18.697], [2.858, 2.07, 16.304], [8.542, 0.52, 14.051]]}, "structure_after_r2SCAN": {"cell_angstrom": [10.5, 10.5, 30.0], "elements": "O O O O O O O O O O Si O O Si O Si O Si Si Si O O Si O Si Si O O O O O O O O O Si Si Si Si O O O O Si Si Si Si O O O O O O Si O Si Si Si O Si Si O O O Si O O O O O O O Hf O O Hf O O O Hf Hf O Hf O Hf Hf Hf Hf O Hf O O Hf O O O Hf Hf Hf O O O O O O O O O O O O Hf Hf O Hf Hf O O O Hf O O Hf O O O O O Hf O O O O O O Hf O O Hf O O O O Hf O Bi Bi O Bi Bi O O O O O Bi O O O O Bi O Bi Bi", "tags": "00000010100110011001011100111000000101111111001101010010101110101011111111121122221111221121212211222221111222121122121111112121212212212211222211111111111111111111", "positions_angstrom": [[5.554, 1.892, 6.404], [6.562, 4.452, 5.895], [10.26, 9.547, 7.841], [0.335, 1.472, 8.96], [4.855, 10.169, 7.768], [3.696, 0.195, 5.427], [6.581, 4.082, 12.572], [0.95, 10.071, 5.514], [8.598, 2.754, 17.022], [6.982, 8.707, 7.869], [5.445, 3.518, 6.698], [8.469, 2.602, 14.329], [2.105, 9.271, 12.604], [2.313, 3.588, 6.331], [0.058, 5.784, 8.106], [3.509, 7.216, 9.754], [3.79, 8.092, 11.08], [0.138, 5.9, 6.492], [1.889, 1.726, 8.563], [3.367, 4.822, 14.232], [4.656, 7.613, 8.673], [1.973, 7.367, 9.186], [9.389, 2.478, 15.674], [7.886, 3.928, 10.147], [2.177, 0.62, 5.887], [10.296, 10.442, 9.17], [4.615, 1.631, 11.678], [1.909, 1.222, 12.04], [7.053, 0.479, 11.836], [8.821, 9.131, 5.81], [3.919, 3.954, 6.24], [5.776, 3.847, 8.288], [0.394, 7.495, 6.142], [2.238, 0.575, 7.496], [6.264, 9.827, 5.628], [3.641, 8.732, 12.548], [7.304, 8.705, 6.256], [3.11, 1.889, 11.183], [0.644, 6.443, 9.497], [2.937, 5.34, 12.733], [8.74, 10.462, 9.756], [6.288, 5.657, 10.296], [10.101, 7.317, 12.988], [2.613, 4.988, 11.206], [7.601, 5.665, 6.338], [6.919, 4.729, 9.092], [7.568, 9.884, 10.723], [3.714, 7.751, 13.814], [7.612, 5.646, 7.96], [3.632, 5.674, 10.174], [9.173, 5.46, 5.891], [8.161, 8.61, 11.577], [2.057, 3.175, 7.879], [10.387, 9.056, 6.298], [0.735, 9.892, 10.389], [5.102, 0.3, 6.284], [7.239, 4.864, 11.385], [5.566, 8.991, 8.634], [1.12, 5.388, 10.663], [1.081, -0.173, 11.926], [5.598, 0.734, 12.596], [7.103, 7.134, 5.801], [11.042, 3.604, 18.588], [1.957, 2.213, 5.465], [9.192, 7.342, 11.663], [1.336, 4.87, 5.981], [6.134, 9.49, 10.056], [0.643, 8.774, 17.372], [2.753, 3.427, 11.07], [9.938, 7.259, 10.218], [2.978, 1.352, 9.675], [4.833, 9.808, 12.778], [2.305, 7.9, 18.521], [7.143, 3.641, 19.332], [9.928, 0.929, 15.571], [2.181, 6.897, 22.765], [7.115, 9.02, 18.482], [9.218, 8.861, 15.329], [9.181, 5.531, 24.241], [10.931, 4.232, 23.87], [5.683, 1.648, 22.768], [5.683, 5.528, 24.238], [10.838, 5.369, 20.048], [9.291, 9.434, 19.837], [2.408, 2.762, 19.127], [7.712, 5.439, 20.069], [7.429, 9.48, 23.867], [7.434, 4.235, 23.868], [2.177, 6.787, 20.559], [7.41, -0.197, 20.16], [7.43, 8.008, 22.476], [2.101, 4.24, 20.45], [2.18, 1.646, 22.77], [9.313, 4.089, 20.522], [2.18, 8.337, 24.29], [9.179, 0.279, 24.245], [5.632, 7.864, 19.098], [10.855, 0.058, 20.248], [10.929, 9.482, 23.868], [3.932, 2.758, 22.484], [10.931, 2.758, 22.482], [9.178, 8.338, 24.288], [5.684, 3.088, 24.295], [4.077, 9.091, 18.552], [7.99, 5.439, 15.161], [5.708, 6.411, 20.645], [7.489, 1.149, 18.696], [5.678, 0.279, 24.24], [10.931, 8.008, 22.478], [3.931, 8.009, 22.478], [1.992, 9.415, 19.915], [9.18, 6.896, 22.763], [3.771, 5.447, 20.22], [2.799, 7.771, 16.471], [5.68, 6.896, 22.764], [3.932, 4.232, 23.87], [2.165, 1.383, 20.619], [2.182, 5.527, 24.239], [4.291, 3.711, 19.337], [5.75, 2.354, 18.734], [9.254, 6.666, 20.636], [2.577, 3.272, 17.082], [1.106, 4.72, 16.836], [3.716, 3.235, 14.257], [9.182, 3.089, 24.295], [1.278, 6.119, 18.277], [10.928, 5.479, 22.283], [4.734, 5.512, 14.85], [9.181, 1.645, 22.77], [5.603, 1.292, 20.54], [2.18, 3.086, 24.298], [3.923, 0.23, 22.284], [10.478, 6.312, 15.775], [3.931, 5.481, 22.284], [10.927, 0.23, 22.285], [3.895, -0.068, 20.119], [5.68, 8.336, 24.291], [7.428, 0.23, 22.284], [9.092, 2.713, 19.028], [3.988, 6.596, 18.59], [2.178, 0.278, 24.242], [7.433, 5.48, 22.28], [7.434, 2.759, 22.481], [3.929, 9.483, 23.868], [10.604, 1.077, 18.522], [8.391, 6.678, 16.966], [4.636, 7.449, 15.618], [5.872, 1.361, 14.042], [0.866, 8.215, 15.235], [9.329, 10.016, 17.472], [6.775, 6.288, 18.366], [8.339, 5.947, 11.923], [3.827, 1.266, 18.572], [9.165, 1.394, 20.678], [5.631, 9.24, 20.604], [9.741, 5.261, 13.982], [10.567, 3.569, 15.521], [5.436, 2.485, 16.73], [10.262, -0.097, 12.802], [2.173, 5.255, 15.202], [6.498, 3.522, 14.64], [9.211, 5.332, 18.352], [3.664, 1.856, 15.896], [8.633, -0.036, 14.064]]}, "run_times": ["melt and quench of 2 cells with the learned potential PET-MAD, 64 runs (164 atoms): 2,056 to 6,137 s each on 4 vCPUs (AMD EPYC, Intel Xeon).", "r²SCAN relaxation, 128 runs (164 atoms): 102 to 1,683 s each on 16 vCPUs (AMD EPYC, Intel Xeon).", "HSE06 single point, 4 runs (164 atoms): 392 to 1,036 s each on 16 vCPUs (AMD EPYC, Intel Xeon)."]}